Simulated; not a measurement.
{"series": "Cl in place of W at the grain boundaries of WSi2 (C11b)", "what_changes": "the boundary", "about": "These values are gathered from the members' own records, and the series may have further members that aren't given here. A pair of members is compared in the methods that have both. The methods disagree on it if two put it in opposite orders, each by more than any stated margin, and it's otherwise too close to tell if one is within that margin. Signs are counted likewise. A percentage is null where the mean size is within the margin. Agreement between methods doesn't show that they're right.", "quantities": [{"quantity": "segregation energy, in eV: the guest's lowest form at the boundary less its lowest in the bulk, so negative where it's bound", "methods_and_checks": ["r²SCAN relaxations, from a learned potential's search, with the other methods as single points on those structures, scaled to their own lattices. They're at 0 K, with one guest in a small periodic cell. A guest is kept to its named sort of site, in the bulk too, though it may prefer another. In our tests on 6 cases in conducting compounds, twice the area moved the lowest segregation energy by 0.03 eV on average (3% of the mean size, and at most 0.05 eV), and the change in the work of separation by 0.02 eV on average (2% of the mean size, and at most 0.03 eV). Harder searches on other potentials found a form over 0.05 eV lower, in the bulk or at the boundary, in 1 of 20 random cases, and on the faces in 1 of 20. The wider cells were of NiAl, RuAl and TiN, the searches were in those, ZrN and TaN, and neither had a silicide or an antisite. The perfect crystal's energy, from which a segregation energy counts, is corrected to a cell of 432 sites, by a method's own change there, or else by that of r²SCAN (or RPBE, for RPBE+D4). In MoSi2 and WSi2 a defect's energy can converge slowly with the cell's size. So a weak binding's sign may differ at a lower coverage. Too few measurements could be compared to pass or fail our segregation energies in conducting compounds. Against the only one, a loosely measured free energy in NiAl, r²SCAN bound the guest too strongly, by 438% of the measured size."], "members": [{"member": "(103)[010] symmetric tilt boundary", "r²SCAN": -1.29, "PBEsol": -1.24, "RPBE": -1.22}, {"member": "(211) twin boundary", "note": "A form that counts at the boundary moves three or more of the host's atoms by over 0.6 Å in this narrow cell, so its energy may depend on the coverage. ", "r²SCAN": -2.32, "PBEsol": -1.91, "RPBE": -2.05}, {"member": "(112)[1-10] symmetric tilt boundary", "r²SCAN": -1.89, "PBEsol": -1.75, "RPBE": -1.75}, {"member": "(114)[1-10] symmetric tilt boundary", "r²SCAN": -2.32, "PBEsol": -2.0, "RPBE": -2.02}], "agreement": {"margin": 0.05, "all methods": {"on_each_member's_sign": {"agree": 4, "disagree": 0}, "on_each_pair's_order": {"agree": 5, "disagree": 0, "too_close_to_tell": 1}}, "PBEsol against r²SCAN": {"on_each_member's_sign": {"agree": 4, "disagree": 0}, "on_each_pair's_order": {"agree": 5, "disagree": 0, "too_close_to_tell": 1}, "mean_difference": 0.23, "mean_absolute_difference_as_percent_of_the_mean_size": 11.8, "mean_absolute_difference_in_changes_between_members_as_percent_of_their_mean_size": 35.8}, "RPBE against r²SCAN": {"on_each_member's_sign": {"agree": 4, "disagree": 0}, "on_each_pair's_order": {"agree": 5, "disagree": 0, "too_close_to_tell": 1}, "mean_difference": 0.195, "mean_absolute_difference_as_percent_of_the_mean_size": 10.0, "mean_absolute_difference_in_changes_between_members_as_percent_of_their_mean_size": 23.3}}}, {"quantity": "change in the ideal work of separation, in eV for each guest, when the boundary is parted into two free faces, with the guest in its lowest form on or just under either face", "methods_and_checks": ["r²SCAN relaxations, from a learned potential's search, with the other methods as single points on those structures, scaled to their own lattices. They're at 0 K, with one guest in a small periodic cell. A guest is kept to its named sort of site, in the bulk too, though it may prefer another. In our tests on 6 cases in conducting compounds, twice the area moved the lowest segregation energy by 0.03 eV on average (3% of the mean size, and at most 0.05 eV), and the change in the work of separation by 0.02 eV on average (2% of the mean size, and at most 0.03 eV). Harder searches on other potentials found a form over 0.05 eV lower, in the bulk or at the boundary, in 1 of 20 random cases, and on the faces in 1 of 20. The wider cells were of NiAl, RuAl and TiN, the searches were in those, ZrN and TaN, and neither had a silicide or an antisite. Too few measurements could be compared to pass or fail our changes to cohesion in conducting compounds. r²SCAN had the right sign for 0 of 2 guests that mechanical tests find to strengthen NiAl's boundaries, or for 2 of 2 with the guest left where the cut finds it. No other compound was checked."], "members": [{"member": "(103)[010] symmetric tilt boundary", "note": "A form on the faces that relaxed about 0.4 eV lower isn't counted, since in it the guest and another defect lie apart.", "r²SCAN": -6.16, "PBEsol": -5.44, "RPBE": -5.77}, {"member": "(211) twin boundary", "note": "A form that counts at the boundary moves three or more of the host's atoms by over 0.6 Å in this narrow cell, so its energy may depend on the coverage. ", "r²SCAN": -5.17, "PBEsol": -4.89, "RPBE": -5.04}, {"member": "(112)[1-10] symmetric tilt boundary", "r²SCAN": -5.3, "PBEsol": -5.0, "RPBE": -5.01}, {"member": "(114)[1-10] symmetric tilt boundary", "r²SCAN": -5.03, "PBEsol": -4.69, "RPBE": -4.95}], "agreement": {"margin": 0.05, "all methods": {"on_each_member's_sign": {"agree": 4, "disagree": 0}, "on_each_pair's_order": {"agree": 5, "disagree": 0, "too_close_to_tell": 1}}, "PBEsol against r²SCAN": {"on_each_member's_sign": {"agree": 4, "disagree": 0}, "on_each_pair's_order": {"agree": 6, "disagree": 0}, "mean_difference": 0.41, "mean_absolute_difference_as_percent_of_the_mean_size": 7.6, "mean_absolute_difference_in_changes_between_members_as_percent_of_their_mean_size": 38.6}, "RPBE against r²SCAN": {"on_each_member's_sign": {"agree": 4, "disagree": 0}, "on_each_pair's_order": {"agree": 5, "disagree": 0, "too_close_to_tell": 1}, "mean_difference": 0.223, "mean_absolute_difference_as_percent_of_the_mean_size": 4.1, "mean_absolute_difference_in_changes_between_members_as_percent_of_their_mean_size": 31.0}}}]}